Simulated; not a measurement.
{"formula": "Ca2AcRuO6", "space_group": "Pc", "property": "refractive index and optical absorption", "method": {"name": "r²SCAN by independent particles, moved to HSE06's gap, without excitons, local fields, phonons or spin–orbit coupling", "program": "dft", "known_error": "We have no test on magnets, and in our tests on 54 other crystals with direct gaps over 1.2 eV, it missed the refractive index measured below the gap by 3% on average."}, "notes": ["In a magnet one shift for all transitions is crude, and those within an ion's own shell, which colour many such crystals, are missing.", "Spin–orbit coupling, which is left out, may change the gap and this spectrum.", "The onsets share the error of HSE06's gap. In our one test on a magnet of a 4d or 5d metal HSE06's gap was about 2 eV wider than the measured one, and in 44 magnetic insulators of 3d metals it missed by 0.7 eV on average.", "The remaining notes are on the crystal's structure and ground state.", "The magnetic orders were compared without spin–orbit coupling, which is strong on Ru, and can change which is lowest.", "r²SCAN can choose the wrong magnetic order, or give one to a crystal that really has none."], "caution": "The crystal's structure or ground state is in some doubt; see the notes after the results.", "structure": {"cell": {"a": 5.692, "b": 5.867, "c": 9.891, "beta": 124.69}, "sites": [["Ca", "2a", 0, 0.192, 0], ["Ca", "2a", 0.2665, 0.2499, 0.7494], ["Ac", "2a", 0.525, 0.2943, 0.4972], ["Ru", "2a", 0.7643, 0.248, 0.2464], ["O", "2a", 0.0815, 0.2071, 0.4773], ["O", "2a", 0.428, 0.28, 0.0194], ["O", "2a", 0.5398, 0.055, 0.2931], ["O", "2a", 0.6487, 0.4718, 0.8057], ["O", "2a", 0.8997, 0.0196, 0.6914], ["O", "2a", 0.9948, 0.4308, 0.1967]], "relaxed_in": "r²SCAN", "starting_structure": "a guess, made by putting other elements into another crystal's structure, and relaxing or resizing it with learned potentials"}, "values": {"refractive_index_at_long_wavelengths": 2.19, "electronic_permittivity": 4.8, "refractive_index_at_589_nm": 2.31, "refractive_index_at_589_nm_by_polarisation": {"at 50° from a": 2.28, "at 15° from c": 2.31, "along b": 2.33}, "birefringence_at_long_wavelengths": 0.028, "birefringence_at_589_nm": 0.042, "abbe_number": 10, "onset_of_direct_absorption_at_1_per_μm_eV": 2.88, "onset_above_band_gap_eV": 0.03, "onset_of_direct_absorption_at_10_per_μm_eV": 3.08, "direct_absorption_at_589_nm_per_μm": 0, "efficiency_of_an_ideal_solar_cell_0.5_μm_thick_by_direct_absorption_percent": 5.5}, "ground_state": {"method": "r²SCAN", "program": "dft", "energy_above_hull_meV_per_atom": 0, "magnetic_order": "antiferromagnetic"}, "notes_on_the_results": {"notes": ["Every transition is moved up by 1.29 eV, which makes the least direct gap 2.88 eV, as in HSE06. The band gap in HSE06 is 2.86 eV, and without phonons nothing is absorbed between the two.", "The transition across r²SCAN's least direct gap is forbidden or nearly so: its Kane energy 2|p|²/m is under 0.01 eV. No transition at that point up to 3.0 eV higher has a mean Kane energy of 1 eV.", "The polarisations' onsets lie close together: their spread, from where one reaches 1 per μm to where all do, is 0.03 eV.", "Up to 10 eV, the mean ε₂, smoothed by 0.1 eV, has peaks of 2.7 at 3.2 eV, 5.4 at 4.3 eV, 4.5 at 7.2 eV and 6.6 at 8.8 eV.", "Sunlight (AM1.5G) offers 2.7 mA/cm² above the band gap of 2.86 eV, of which a film 500 nm thick on a mirror, with no reflection at its front, absorbs 2.3. With only the radiative loss of a perfect absorber with that gap, a film's efficiency would be 5.5%.", "The remaining notes are on the crystal's structure and ground state.", "Without a U, the gap in r²SCAN of a compound with moments on an open d shell can be several times too narrow."]}, "run_times": {"this_property": ["HSE06 single point with band energies (40 atoms, 9 k-points, bands at 3 k-points, spin-polarised): 63 s on 32 vCPUs (Intel Xeon).", "r²SCAN single point with independent-particle optics, 2 runs (40 atoms, 75 k-points, spin-polarised): 2.6 min (1 k-point for the optics, 164 empty bands) and 1.8 h (225 empty bands, k·p interpolation between the k-points) on 16 vCPUs (Intel Xeon).", "Together these used 31 vCPU-hours."]}}